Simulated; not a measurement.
{"formula": "K2EuSiSe5", "space_group": "P2_1/c", "property": "relaxed structure and ground state", "method": {"name": "BEEF-vdW", "program": "VASP 6.6.1", "in_general": "The crystal is relaxed with density functional theory in VASP, a plane-wave PAW code, using BEEF-vdW, a nonlocal van der Waals functional that was trained on molecules, solids and surfaces, with spin. DFT starts from a learned potential's guess (PET-MAD or PET-OMat) where that lies near the starting structure, and from the starting structure too where the guess goes far. A few collinear magnetic orders are tried wherever a moment survives, and the relaxation keeps the starting symmetry unless such an order lowers it. All this is at 0 K, for perfectly ordered crystals, without zero-point energy, spin–orbit coupling or a Hubbard U. VASP gives the energies, forces and stresses, and our own optimiser moves the atoms and the cell, with the stress corrected for the finite cutoff."}, "notes": ["Eu's 4f electrons are in the valence. Functionals often place such levels poorly, and we haven't tested BEEF-vdW on them."], "caution": "Some of these results are doubtful; see the notes after them.", "structure": {"cell": {"a": 11.91, "b": 10.059, "c": 9.086, "beta": 91.66}, "sites": [["K", "4e", 0.0608, 0.1944, 0.0476], ["K", "4e", 0.1988, 0.56, 0.8723], ["Eu", "4e", 0.4808, 0.2264, 0.1076], ["Si", "4e", 0.2521, 0.0251, 0.7916], ["Se", "4e", 0.076, 0.5098, 0.1943], ["Se", "4e", 0.2422, 0.6208, 0.4931], ["Se", "4e", 0.2855, 0.2418, 0.8548], ["Se", "4e", 0.398, 0.5333, 0.1434], ["Se", "4e", 0.4117, 0.5678, 0.6579]], "relaxed_in": "BEEF-vdW", "starting_structure": "a measured one from the Crystallography Open Database", "before_relaxation": {"space_group": "P2_1/c", "cell": {"a": 11.669, "b": 9.844, "c": 8.917, "beta": 91.58}, "sites": [["K", "4e", 0.0602, 0.1973, 0.0443], ["K", "4e", 0.1959, 0.5581, 0.8718], ["Eu", "4e", 0.4838, 0.2337, 0.1029], ["Si", "4e", 0.2526, 0.0218, 0.7879], ["Se", "4e", 0.0742, 0.5159, 0.1947], ["Se", "4e", 0.2427, 0.622, 0.4944], ["Se", "4e", 0.2855, 0.2404, 0.8495], ["Se", "4e", 0.3977, 0.5405, 0.139], ["Se", "4e", 0.4063, 0.5638, 0.6556]]}}, "values": {"volume_Å3_per_atom": 30.22, "density_g_per_cm3": 3.99, "formation_energy_eV_per_atom": -1.117, "band_gap_eV": 0.35, "least_direct_gap_eV": 0.36, "magnetic_order": "ferromagnetic", "net_spin_moment_μB_per_formula_unit": 7.0, "largest_atomic_spin_moment_μB": 6.87}, "measured": ["Measured at 171 K: a = 11.669 Å, b = 9.844 Å, c = 8.917 Å and β = 91.58° (Evenson and Dorhout, Inorganic Chemistry, 2001; COD 4319632). The relaxed volume is 6.3% larger. In the measured cell, the relaxed fractional coordinates put every atom within 0.10 Å of its measured place."], "notes_on_the_results": {"notes": ["Relaxed K₂EuSiSe₅: space group P2_1/c, 36 atoms in the primitive cell, 30.22 Å³ per atom, 3.99 g/cm³", "Neighbours: K1 has 8 Se at 3.28 to 4.02 Å and 1 Si at 3.72 Å. K2 has 7 Se at 3.24 to 3.55 Å. Eu has 9 Se at 3.11 to 3.65 Å. Si has 4 Se at 2.28 to 2.35 Å [SiSe₄ tetrahedron, angles 98 to 116°]. Se1 has 1 Si at 2.28 Å and 6 K at 3.35 to 4.02 Å. Se2 has 1 Si at 2.35 Å, 1 Se at 2.54 Å (Si–Se–Se 106°), 4 K at 3.43 to 3.88 Å and 1 Eu at 3.61 Å. Se3 has 1 Si at 2.29 Å, 2 Eu at 3.23 and 3.30 Å and 3 K (1 at 3.28, 1 at 3.37 and 1 at 3.86 Å). Se4 has 1 Si at 2.31 Å, 1 Se at 3.03 Å, 3 Eu (1 at 3.26, 1 at 3.28 and 1 at 3.65 Å) and 1 K at 3.38 Å. Se5 has 2 Se at 2.54 and 3.03 Å, 3 Eu (1 at 3.11, 1 at 3.19 and 1 at 3.21 Å) and 1 K at 3.24 Å.", "DFT ends in this structure both from the starting structure and from a learned potential's guess.", "Formation energy: −1.117 eV per atom, from bcc K (space group Im-3m), distorted bcc Eu (space group Cmme, antiferromagnetic in BEEF-vdW), Si (space group Fd-3m) and trigonal Se (space group P3_121).", "Magnetism: undecided, since the lowest states are too close to rank with confidence. One has opposed spins and no net moment, and the results here are for another, which is ferromagnetic, with a net moment of 7.00 μB per formula unit (μ₀M = 0.300 T). The moments within atomic spheres, whose radii are about 0.4 of each atom's shortest bond and so grow with it, are Eu 6.87 μB.", "This is the lowest state found from seven collinear starts. On the structure relaxed from parallel spins, rougher runs with fewer k-points give the states these energies in meV per Eu, by the share of Eu–Eu pairs that are opposed: none at 4.57 Å, none at 4.98 Å and all at 11.91 Å, −0.2; parallel, 0; half at 4.57 Å, none at 4.98 Å and none at 11.91 Å, +0.1; all at 4.57 Å, all at 4.98 Å and all at 11.91 Å, +0.3. The differences below zero are too small for those runs to tell, and weren't followed up. The list leaves out further states, from +0.3 up.", "Band gap (BEEF-vdW): 0.35 eV, indirect, from a point near k = (0, 0.27, 0) to a point near k = (0.32, 0.02, 0.2). At their nearest, the two edges' k-points lie 0.27 Å⁻¹ apart. Both edges belong to the majority spin. The least direct gap within one spin is 0.36 eV, at a point near k = (0.32, 0.02, 0.2). Here k is in the reciprocal axes of the conventional cell."]}, "run_times": {"this_calculation": ["The learned potential PET-OMat, first guess at the structure, which DFT may not use (36 atoms): 8 s on 4 vCPUs (Intel Xeon).", "VASP, BEEF-vdW single point, 15 runs (spin-polarised): from 4.1 min (36 atoms, 6 k-points, light settings) to 58 min (72 atoms, 9 k-points, light settings) on 32 vCPUs, summing to 5.5 h.", "The learned potential PET-OMat, finite-difference Hessian to precondition DFT's relaxation, 2 runs (36 atoms): 17 to 20 s each on 4 vCPUs (AMD EPYC).", "VASP, BEEF-vdW relaxation, 2 runs (36 atoms, spin-polarised, 4 steps): 40 min (12 k-points) and 49 min (6 k-points) on 32 vCPUs (AMD EPYC).", "VASP, BEEF-vdW single point with band energies (36 atoms, 24 k-points, bands at 133 k-points, spin-polarised): 3.1 h on 32 vCPUs (AMD EPYC).", "Together these used 323 vCPU-hours."]}}